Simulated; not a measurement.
{"formula": "Ba2YCr3O7", "space_group": "Pmmm", "property": "lattice thermal conductivity", "of": {"temperature_K": 600}, "method": {"name": "the phonons' Boltzmann equation with three-phonon, four-phonon and isotope scattering but none by spins, and wave-like tunnelling between branches, on forces from r²SCAN+U", "program": "The DFT code, phono3py 4.13 and FourPhonon 1.3, with our own scripts for the force constants", "known_error": "In our test of r²SCAN near 300 K on 7 crystals with such strongly damped phonons, it was typically a factor of 1.4 from the measured value, and mostly too low. None of those was a metal or a magnet, or held hydrogen."}, "notes": ["The crystal is taken as perfectly ordered, and any mixing of its elements on one kind of site, as in a solid solution, would usually lower the conductivity, and greatly if their masses differ widely.", "The conductivity is a mean over directions, for the perfect lattice as it is at 0 K, whether or not that survives to this temperature.", "The force constants were fitted to the forces in 54 randomly displaced supercells, with Born charges found by perturbation theory with PBEsol+U, on the crystal as relaxed in that, with a U of 2.8 eV on Cr.", "The forces are those of the antiferromagnetic state that was calculated, at 0 K. Heat that the spins carry is left out, and so is their scattering of phonons. That scattering would lower the lattice's part, above all where the spins are disordered. In our test at 300 K, MnF₂, MnO and MnTe, and NiO and Fe₂O₃ with a U, came out at 0.7 to 1.4 times their measured conductivities, but Cr₂O₃ at 3.4 times.", "The strongest bonds set the cubic forces' share, which says little of a loosely held atom.", "The carriers' medians are weighted by the heat that each mode carries, and that of the free path needn't be the product of the other two. These medians follow whichever modes still carry the heat, so more scattering can raise them.", "Branches are counted from the lowest at each wavevector.", "The phonons' mesh has 605 wavevectors, and a listed mode's share of the heat is that of all its equivalent wavevectors together. The modes nearest Γ also stand for the longer waves that the mesh misses, so their shares, and those of the lowest frequencies, depend on the mesh.", "Tunnelling between branches is in the conductivity, and is left out of the shares of the heat and of the medians.", "An element's sites are numbered in the order in which the structure lists them.", "The heat capacity and the diffusivity too are the vibrations' alone.", "Wavevectors q are in the reciprocal axes of the conventional cell.", "The remaining notes are on the crystal's structure and ground state.", "In our tests on oxides, the gap in r²SCAN with a U missed measured ones by 0.5 eV on average, and was about as often too wide as too narrow.", "r²SCAN+U can choose the wrong magnetic order, or give one to a crystal that really has none."], "caution": "Some of these results are doubtful; see the notes after them.", "values": {"conductivity_W_per_m_K": 3.0, "conductivity_by_axis_W_per_m_K": {"a": 3.0, "b": 3.5, "c": 2.6}, "isotopically_pure_conductivity_W_per_m_K": 3.0, "conductivity_in_100_nm_grains_W_per_m_K": 2.6, "conductivity_by_axis_within_one_100_nm_grain_W_per_m_K": {"a": 2.6, "b": 3.0, "c": 2.2}, "frequency_below_which_heat_is_carried_in_100_nm_grains_cm-1": {"50%": 101, "90%": 415}, "percent_of_heat_by_the_lowest_three_branches_in_100_nm_grains": 45, "lattice_thermal_diffusivity_mm2_per_s": 1.0, "isochoric_heat_capacity_MJ_per_m3_K": 2.91, "heat_carriers": {"median_free_path_nm": 6.0, "median_speed_km_per_s": 3.1, "median_lifetime_ps": 2.9, "percent_of_heat_capacity_that_carries_half_the_heat": 1.6}, "frequency_below_which_heat_is_carried_cm-1": {"50%": 80, "90%": 366}, "percent_of_heat_by_frequency_cm-1": {"0 to 50": 25, "50 to 100": 33, "100 to 150": 8, "150 to 200": 6, "200 to 250": 7, "250 to 300": 4, "300 to 350": 5, "350 to 400": 3, "400 to 450": 1, "450 to 500": 2, "over 500": 5}, "percent_of_heat_by_branch": {"1": 17, "2": 19, "3": 17, "4": 3, "5": 3, "6": 1, "7 to 39": 39}, "modes_that_carry_the_most_heat": [{"branch": 3, "at": "q = (1/11, 0, 0)", "equivalent_wavevectors": 2, "frequency_cm-1": 51, "speed_km_per_s": 5.7, "lifetime_ps": 13, "percent_of_heat": 2.7}, {"branch": 3, "at": "q = (0, 0, 1/5)", "equivalent_wavevectors": 2, "frequency_cm-1": 36, "speed_km_per_s": 6.1, "lifetime_ps": 15, "percent_of_heat": 2.5}, {"branch": 3, "at": "q = (0, 1/11, 1/5)", "equivalent_wavevectors": 4, "frequency_cm-1": 61, "speed_km_per_s": 5.8, "lifetime_ps": 7.3, "percent_of_heat": 2.5}, {"branch": 3, "at": "q = (0, 1/11, 0)", "equivalent_wavevectors": 2, "frequency_cm-1": 53, "speed_km_per_s": 6.5, "lifetime_ps": 9.1, "percent_of_heat": 2.5}, {"branch": 1, "at": "q = (0, 1/11, 0)", "equivalent_wavevectors": 2, "frequency_cm-1": 27, "speed_km_per_s": 3.5, "lifetime_ps": 25, "percent_of_heat": 1.9}, {"branch": 2, "at": "q = (0, 0, 1/5)", "equivalent_wavevectors": 2, "frequency_cm-1": 22, "speed_km_per_s": 3.6, "lifetime_ps": 33, "percent_of_heat": 1.9}, {"branch": 2, "at": "q = (1/11, 0, 0)", "equivalent_wavevectors": 2, "frequency_cm-1": 32, "speed_km_per_s": 3.9, "lifetime_ps": 19, "percent_of_heat": 1.9}, {"branch": 3, "at": "q = (1/11, 0, 1/5)", "equivalent_wavevectors": 4, "frequency_cm-1": 58, "speed_km_per_s": 5.2, "lifetime_ps": 6.6, "percent_of_heat": 1.8}], "heat_capacity_weighted_anharmonic_linewidth_percent_of_frequency": 4.5, "cubic_forces_at_classical_thermal_displacements_percent_of_harmonic": 22, "four_phonon_percent_of_heat_carrying_phonons_scattering": 10, "tunnelling_percent_of_conductivity": 17}, "structure": {"cell": {"a": 3.884, "b": 3.96, "c": 11.391}, "sites": [["Ba", "2q", 0, 0, 0.3191], ["Y", "1a", 0, 0, 0], ["Cr", "1h", 0.5, 0.5, 0.5], ["Cr", "2t", 0.5, 0.5, 0.1471], ["O", "1d", 0.5, 0, 0.5], ["O", "2r", 0, 0.5, 0.1246], ["O", "2s", 0.5, 0, 0.125], ["O", "2t", 0.5, 0.5, 0.3233]], "relaxed_in": "r²SCAN+U (U = 1 eV on Cr)", "starting_structure": "a calculated one from the Materials Project"}, "ground_state": {"method": "r²SCAN+U", "program": "dft", "energy_above_hull_meV_per_atom": 54, "magnetic_order": "antiferromagnetic"}, "notes_on_the_results": {"notes": ["The conductivity would be 10% higher without four-phonon scattering, and 1% lower in the relaxation-time approximation.", "Our own correction for the longest sound waves, which phono3py's mesh samples poorly, gives 11% of the conductivity.", "The grains' walls are taken to scatter every phonon. The conductivity in grains includes 0.52 W/(m K) of tunnelling, which was calculated again with the walls' scattering added to the modes' widths. The values by axis within one grain include tunnelling.", "Tunnelling isn't calculated again for the mean values without four-phonon scattering and with one isotope of each element, but is held at 0.52 W/(m K).", "By the fitted force constants, the lowest optical mode at Γ is 72 cm⁻¹, moving the atoms mostly along a, with 88% of its kinetic energy on Ba; and the lowest mode of the waves that double the cell, at q = (0, 0, 1/2), is 40 cm⁻¹, moving the atoms mostly along a, with 36% of its kinetic energy on Ba, 23% on Y, 22% on Cr (22% on Cr2) and 19% on O. Under 40 cm⁻¹ the fit can be off by tens of cm⁻¹, and can hide a weak instability. A mode can be low because its atoms are heavy, so these shares needn't show which atom is held most loosely.", "At 600 K its phonons are strongly damped. Heat then also shifts their frequencies, which is left out, and can change the value by a third or more.", "A separate calculation of its harmonic spectrum, by frozen waves, found no imaginary mode at its own wavevectors.", "The remaining notes are on the crystal's structure and ground state.", "The lowest calculated mixture of competing phases rests on the fitted energy of Cr, with which that metal's compounds are usually off by 0.1 eV for each of its atoms, and seldom by over 0.3. Alloys and other metal-rich compounds of Cr are left out in r²SCAN+U, and one of them might lower the mixture."]}, "run_times": {"this_property": ["Drawing of randomly displaced supercells: 2 s on 4 vCPUs (AMD EPYC).", "r²SCAN+U single point, 58 runs (spin-polarised): from 34 s (104 atoms, 4 k-points) to 3.0 min (130 atoms, 10 k-points) on 16 vCPUs (AMD EPYC), summing to 86 min.", "PBEsol+U single point, 2 runs (26 atoms, 32 k-points, spin-polarised): 25 to 26 s each on 4 vCPUs (AMD EPYC).", "PBEsol+U single point (26 atoms, 144 k-points, spin-polarised): 21 s on 16 vCPUs (AMD EPYC).", "PBEsol+U search for the lowest filling of the orbitals (26 atoms, 8 k-points, spin-polarised, light settings): 17 s on 4 vCPUs (AMD EPYC).", "PBEsol+U relaxation (26 atoms, 72 k-points, spin-polarised, 6 steps): 29 s on 16 vCPUs (AMD EPYC).", "PBEsol+U single point with band energies, 2 runs (26 atoms, 144 k-points, spin-polarised): 22 s (bands at 24 k-points) and 25 s (bands at 40 k-points) on 16 vCPUs (AMD EPYC).", "PBEsol+U DFPT permittivity and Born charges with their ground state (26 atoms, 64 k-points, 216-point k-mesh for the density and further k-points of its own for the field's response, spin-polarised): 2.7 min on 32 vCPUs (AMD EPYC).", "phono3py and FourPhonon, phonon Boltzmann transport with three-phonon scattering and randomly sampled four-phonon processes, after a fit of force constants to given forces (13 atoms, 605 three-phonon q-points): 2.8 min on 16 vCPUs (Intel Xeon).", "Together these used 26 vCPU-hours."]}}